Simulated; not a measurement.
{"formula": "LiSrBO3", "space_group": "P2_1/c", "property": "relaxed structure and ground state", "method": {"name": "PBE", "program": "VASP 6.6.1", "in_general": "The crystal is relaxed with density functional theory in VASP, a plane-wave PAW code, using PBE, a GGA functional, with spin. DFT starts from a learned potential's guess (PET-MAD or PET-OMat) where that lies near the starting structure, and from the starting structure too where the guess goes far. A few collinear magnetic orders are tried wherever a moment survives, and the relaxation keeps the starting symmetry unless such an order lowers it. All this is at 0 K, for perfectly ordered crystals, without zero-point energy, spin–orbit coupling, a Hubbard U or long-range dispersion forces. VASP gives the energies, forces and stresses, and our own optimiser moves the atoms and the cell, with the stress corrected for the finite cutoff."}, "values": {"volume_Å3_per_atom": 12.14, "density_g_per_cm3": 3.5, "formation_energy_eV_per_atom": -2.647, "band_gap_eV": 4.4, "least_direct_gap_eV": 4.62, "magnetic_order": "none"}, "structure": {"cell": {"a": 6.659, "b": 6.691, "c": 7.872, "beta": 123.83}, "sites": [["Li", "4e", 0.0897, 0.0963, 0.1904], ["Sr", "4e", 0.3374, 0.6196, 0.1299], ["B", "4e", 0.238, 0.1293, 0.9266], ["O", "4e", 0.0642, 0.1024, 0.718], ["O", "4e", 0.2544, 0.5102, 0.5646], ["O", "4e", 0.3891, 0.2059, 0.4931]], "relaxed_in": "PBE", "starting_structure": "a measured one from the Crystallography Open Database", "before_relaxation": {"space_group": "P2_1/c", "cell": {"a": 6.48, "b": 6.68, "c": 7.702, "beta": 123.11}, "sites": [["Li", "4e", 0.0928, 0.0914, 0.193], ["Sr", "4e", 0.3344, 0.6238, 0.1324], ["B", "4e", 0.2384, 0.1326, 0.927], ["O", "4e", 0.0618, 0.1105, 0.7178], ["O", "4e", 0.2596, 0.5103, 0.5633], ["O", "4e", 0.3867, 0.2007, 0.494]]}}, "measured": ["Measured at an unlisted temperature: a = 6.480 Å, b = 6.680 Å, c = 7.702 Å and β = 123.11° (Cheng et al., Chemistry of Materials 13, 1841, 2001; COD 4001744). The relaxed volume is 4.3% larger. In the measured cell, the relaxed fractional coordinates put every atom within 0.06 Å of its measured place."], "notes_on_the_results": {"notes": ["Relaxed LiSrBO₃: space group P2_1/c, 24 atoms in the primitive cell, 12.14 Å³ per atom, 3.50 g/cm³", "Neighbours: Li has 5 O at 1.97 to 2.21 Å. Sr has 7 O at 2.53 to 2.73 Å. B has 3 O (1 at 1.38, 1 at 1.39 and 1 at 1.40 Å). O1 has 1 B at 1.40 Å, 2 Li at 2.04 Å and 2 Sr at 2.55 and 2.72 Å. O2 has 1 B at 1.39 Å, 2 Li at 1.97 and 2.12 Å and 2 Sr at 2.53 and 2.58 Å. O3 has 1 B at 1.38 Å, 1 Li at 2.21 Å and 3 Sr (1 at 2.54, 1 at 2.56 and 1 at 2.73 Å). The shortest Li–B distance is 2.38 Å, Li–Li 2.84 Å, Sr–B 3.03 Å, Li–Sr 3.17 Å and Sr–Sr 3.86 Å.", "Formation energy: −2.647 eV per atom, from bcc Li (space group Im-3m), fcc Sr (space group Fm-3m), α-rhombohedral B (space group R-3m) and O₂ molecules.", "Magnetism: no moments survive from a start with parallel spins.", "Band gap (PBE): 4.40 eV, indirect, from the zone-boundary point k = (0.5, 0, 0) to Γ. The least direct gap is 4.62 eV, at a point near k = (0.02, 0, 0.06). Here k is in the reciprocal axes of the conventional cell."]}, "run_times": {"this_calculation": ["The learned potential PET-MAD, first guess at the structure, which DFT may not use (24 atoms): 10 s on 4 vCPUs (Intel Xeon).", "VASP, PBE single point, 2 runs (24 atoms): 2.0 min (72 k-points) and 2.7 min (3×3×3 k-mesh, spin-polarised, light settings) on 32 vCPUs (AMD EPYC).", "The learned potential PET-OMat, finite-difference Hessian to precondition DFT's relaxation (24 atoms): 12 s on 4 vCPUs (AMD EPYC).", "VASP, PBE relaxation (24 atoms, 3×3×3 k-mesh, 5 steps): 3.1 min on 32 vCPUs (AMD EPYC).", "VASP, PBE single point with band energies (24 atoms, 36 k-points, bands at 130 k-points): 4.0 min on 32 vCPUs (AMD EPYC).", "Together these used 6.3 vCPU-hours."]}}